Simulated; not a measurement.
{"step": "PF3* → PF2* + F*", "face": "MnP-type RhSi(011)", "about": "Part of a network of reactions for the thermal atomic layer deposition of RhSi on itself. The slab was cut from the crystal at rev-vdW-DF2's lattice (a = 5.570, b = 3.107, c = 6.393 Å), and is 7.0 Å thick, with its lowest 50% of atoms held and Si outermost. In rev-vdW-DF2 it had the lowest surface energy of 38 endings of 9 low-index faces that aren't polar, each in its smallest cell, at chemical potentials midway between those of the film's equilibria with its two neighbouring solids. In rev-vdW-DF2's tests of this slab with Cl, CO and an adatom, a finer k-mesh than the energies' moved an energy of adsorption by up to 0.02 eV (1.2%), and more held layers by 0.05 eV (3.8%), where the percentages are of those energies' mean size. The film is taken to be this form of the crystal, though it may grow in another, or be amorphous.", "method": "Plane-wave PAW DFT in our DFT code. rev-vdW-DF2 made the structures and vibrations, from starts that learned potentials proposed, and r²SCAN+rVV10, optB88-vdW and RPBE are single points on those structures. optB88-vdW is close kin to rev-vdW-DF2, so their agreement shows little, and RPBE has no dispersion, so it binds large fragments too weakly. A star marks what is adsorbed. Each fragment is alone in its cell on a clean face, where a film that grows is crowded and rough. Energies are electronic, with no zero-point energy unless they say so. The slab is Rh48Si48, with its lowest 48 atoms held, in a cell of 1.58 nm² by 22.5 Å, with a dipole correction. Its k-mesh is 2×2 shifted for structures and 2×2 shifted for energies, which are extrapolated from a Gaussian smearing of 0.2 eV. Each energy had a search for lower electronic states. rev-vdW-DF2's also tested for a magnet, and the other methods have spin only where it found one. Wavenumbers are with the slab held still, so by the reduced mass the stretch of a bond to one of its atoms is too low, by up to about half where that atom is much the lighter. Reactants and products are each at their lowest found, and apart, from runs that aren't among those timed here. Free molecules and solids were relaxed in rev-vdW-DF2 too, in cells and meshes of their own, and each method has one cutoff for them and the slab. Atoms count as bonded within 1.22 times the sum of their covalent radii plus 0.1 Å, and hollows of different stacking aren't told apart.", "search": "The learned potential PET-MAD began 18 scans and 40 guesses with the bonds half made, and refined the lowest, which it also tried at 24 other places. Another learned potential climbed from 32 copies of the lowest tops. DFT tried 2 of the lowest paths, and a lower one may exist. Moves between sites and conformers are taken to be faster than the step. One calculator jumped between all these structures, which is the likely cause of any warning on its trajectory's energy.", "known_errors": ["Against 15 barriers of small molecules on Ru, Rh, Ir and NiAl, derived from measurements (three are those of functionals that match molecular beams, one of them RPBE), the mean absolute error was 0.41 eV (46% of the mean size) in rev-vdW-DF2, 0.50 (55%) in r²SCAN+rVV10, 0.35 (39%) in optB88-vdW and 0.16 (18%) in RPBE. On average rev-vdW-DF2 put the 7 from the gas 0.56 eV (77%) too low, the 5 splittings on the surface 0.29 eV (31%) too low and the 3 recombinations 0.28 eV (22%) too high. In rev-vdW-DF2, 29 differences between them of over 0.2 eV (0.87 on average) were 58% off, and 86% had the right sign. So rev-vdW-DF2 missed our pass mark (0.2 eV and 25%, with differences under 50% off and 85% right in sign). RPBE met it. Trends between faces are barely tested. No measured case had a halogen, a precursor or a large ligand, or was on Mo or a silicide.", "A random 162 steps were searched again on PET-MAD alone, about three times as hard and from another seed. In rev-vdW-DF2 its top was over 0.1 eV lower (about 14% of a typical barrier) in 24, and that much higher in 11. Only 10 of the lower ones were converged saddles that lead to the products, and those were at most 0.5 eV lower.", "As a test of the program alone, VASP made r²SCAN+rVV10 single points on the same structures for 1099 steps of smaller fragments without spin. Its barriers differed from our DFT code's by a mean 0.004 eV (0.6% of their mean size), and by at most 0.03."], "outcome": "The top is a saddle that was converged on DFT's forces, with a negative curvature along its mode. DFT relaxations from its two sides gave the structures before and after it. Those could stop at 0.05 eV/Å, so either may be a shelf and no true minimum.", "top_above_the_reactants_eV": {"rev-vdW-DF2": 0.46, "r²SCAN+rVV10": 0.55, "optB88-vdW": 0.49, "RPBE": 0.61, "range": "0.15 eV, 28% of their mean size (0.09 eV without RPBE)"}, "top_above_the_free_molecule_eV": {"rev-vdW-DF2": -0.71, "r²SCAN+rVV10": -0.9, "optB88-vdW": -0.69, "RPBE": 0.03, "range": "0.93 eV, 160% of their mean size (0.21 eV without RPBE)", "signs": "too near zero to tell"}, "reaction_energy_eV": {"rev-vdW-DF2": -0.85, "r²SCAN+rVV10": -0.85, "optB88-vdW": -0.88, "RPBE": -0.83, "range": "0.05 eV, 6% of their mean size (0.03 eV without RPBE)", "signs": "agree"}, "rates": {"about": "By transition-state theory, at kT/h over the highest in free energy of the top and the two sides, with no tunnelling, diffusion or count of equivalent paths. Where two fragments meet, a constant is per site, and is to be multiplied by both coverages. The adsorbate's atoms vibrate harmonically on a rigid slab, with imaginary modes and those under 50 cm⁻¹ raised to that, which understates the entropy of what is loosely bound.", "°C": [200, 300, 400], "forward": {"rev-vdW-DF2_zero_point_change_to_the_top_eV": -0.04, "rev-vdW-DF2_prefactor_over_the_top_at_300_°C_per_s": "1.3e+12", "log10_rate_constant_per_s": {"rev-vdW-DF2": [7.5, 8.4, 9.0], "r²SCAN+rVV10": [6.6, 7.6, 8.3], "optB88-vdW": [7.3, 8.1, 8.8], "RPBE": [5.9, 7.0, 7.8], "range": [1.6, 1.4, 1.2], "range_without_RPBE": [0.9, 0.8, 0.7]}}, "backward": {"rev-vdW-DF2_zero_point_change_to_the_top_eV": -0.01, "rev-vdW-DF2_prefactor_over_the_top_at_300_°C_per_s": "2.1e+12", "log10_rate_constant_per_s": {"rev-vdW-DF2": [-1.6, 0.8, 2.5], "r²SCAN+rVV10": [-2.5, 0.1, 1.9], "optB88-vdW": [-2.1, 0.4, 2.2], "RPBE": [-2.9, -0.3, 1.6], "range": [1.3, 1.1, 0.9], "range_without_RPBE": [0.9, 0.7, 0.6]}}, "from_the_gas": {"about": "Of an ideal gas that is trapped at every collision, and then either leaves or takes this step, on 15 sites a nm².", "collisions_per_site_and_s_at_10_Pa": [8600.0, 7800.0, 7200.0], "log10_chance_per_collision": {"rev-vdW-DF2": [0.0, 0.0, -0.1], "r²SCAN+rVV10": [0.0, 0.0, 0.0], "optB88-vdW": [0.0, 0.0, -0.1], "RPBE": [-5.2, -5.0, -4.8], "range": [5.2, 5.0, 4.8], "range_without_RPBE": [0.0, 0.0, 0.1]}}}, "in_rev-vdW-DF2": {"apart": {"PF3*": "P to 1 Rh", "F*": "F to 1 Si", "PF2*": "P to 2 Rh"}, "along_the_path": {"before": {"eV_against_the_top_on_the_structures_mesh": -0.46, "parting_P2–F3_Å": 1.59, "bonded": "P to 1 Rh"}, "top": {"eV_against_the_top_on_the_structures_mesh": 0.0, "parting_P2–F3_Å": 1.81, "bonded": "P to 2 Rh; F to 1 Si"}, "after": {"eV_against_the_top_on_the_structures_mesh": -1.29, "parting_P2–F3_Å": 3.3, "bonded": "P to 2 Rh; F to 1 Si"}}, "at_the_top": {"bonds_to_the_slab_Å": {"P2–Rh(s)": [2.26, 2.49], "F3–Si(s)": [2.03]}, "own_bonds_Å": {"F1–P2": 1.59, "P2–F3": 1.81, "P2–F4": 1.61}, "bader_charge_e": -0.3, "bader_charges_e": {"F1": -0.8, "P2": 2.08, "F3": -0.8, "F4": -0.78}, "work_function_eV": {"clean": 4.84, "with_it": 4.99}, "d_band_centre_of_the_bonded_atoms_when_clean_eV": -2.06, "largest_move_of_a_slab_atom_Å": 0.23, "wavenumbers_cm-1": "129i 65 97 135 171 198 269 324 399 493 737 796", "structure_Å": "F1 0.00 0.00 2.29; P2 -0.29 -1.28 1.39; F3 -2.04 -1.48 1.83; F4 -0.01 -2.30 2.60; Rh(s) -1.04 -0.16 -0.71; Rh(s) 0.94 -2.07 -0.32; Si(s) -3.01 -1.33 0.06"}}, "notes": ["No barrier was sought between the gas and its adsorbed state."], "run_times": ["a search for a fragment's poses with the learned potential PET-MAD (100 atoms): 858 s on 16 vCPUs (AMD EPYC).", "a search for a step's saddles with the learned potential PET-MAD (100 atoms): 1,082 s on 16 vCPUs (Intel Xeon).", "rev-vdW-DF2 search for a saddle and its ends in our DFT code, with the learned potential PET-MAD choosing the steps (100 atoms): 600 s on 16 vCPUs (AMD EPYC).", "rev-vdW-DF2 relaxation of a slab in our DFT code (96 atoms): 34 s on 16 vCPUs (AMD EPYC).", "rev-vdW-DF2 single point on a slab in our DFT code, with a search for lower electronic states, 3 runs (96 to 100 atoms): 20 to 224 s each on 16 vCPUs (AMD EPYC).", "r²SCAN+rVV10 single point on a slab in our DFT code, with a search for lower electronic states, 2 runs (96 to 100 atoms): 98 to 369 s each on 16 vCPUs (AMD EPYC, Intel Xeon).", "optB88-vdW single point on a slab in our DFT code, with a search for lower electronic states, 2 runs (96 to 100 atoms): 34 to 90 s each on 16 vCPUs (AMD EPYC, Intel Xeon).", "RPBE single point on a slab in our DFT code, with a search for lower electronic states, 2 runs (96 to 100 atoms): 19 to 24 s each on 16 vCPUs (AMD EPYC).", "searches for saddles and their ends with a learned potential, and not DFT (100 atoms): 15 s on one shared H100.", "rev-vdW-DF2 force constants of an adsorbate by finite differences in our DFT code (100 atoms): 559 s on 16 vCPUs (Intel Xeon)."]}